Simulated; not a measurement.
{"formula": "Zn2Ta2O7", "space_group": "C2/m", "property": "dielectric response", "method": {"name": "r²SCAN perturbation theory, at 0 K", "program": "dft", "known_error": "In our tests against measurements, in r²SCAN, electronic permittivities under 5, in transition metals' compounds, were typically 10% off (4 crystals)."}, "notes": ["The indices and the reflectance, at normal incidence, hold well below the gap and above the vibrations, and the polarisability is by Clausius and Mossotti's relation. A single permittivity is a mean over directions, and the single index and the reflectance follow from the mean electronic permittivity. The principal indices are listed lowest first, and the birefringence is their spread.", "Tensors have x along a and y in the plane of a and b, and a Born tensor is that of the atom at its site's listed position, with a row for each direction of the field. An element's sites are numbered in the structure's order.", "The listed frequencies are harmonic, at Γ and transverse, with each degenerate set given once, and a negative one is imaginary. Stability away from Γ wasn't calculated.", "The values leave out spin–orbit coupling.", "The remaining notes are on the crystal's structure and ground state.", "In a wide-gap oxide of Ti, V, Nb, Ta, Mo or W, the gap in r²SCAN is typically 0 to 15% below the measured edge of absorption, by our tests."], "caution": "The crystal's structure or ground state is in some doubt; see the notes after the results.", "structure": {"cell": {"a": 6.729, "b": 8.5, "c": 5.33, "beta": 104.14}, "sites": [["Zn", "4g", 0, 0.3145, 0], ["Ta", "4i", 0.2495, 0, 0.3977], ["O", "2c", 0, 0, 0.5], ["O", "4i", 0.4523, 0, 0.7273], ["O", "8j", 0.2127, 0.1817, 0.2075]], "relaxed_in": "r²SCAN", "starting_structure": "a calculated one from the Alexandria database"}, "values": {"static_permittivity": null, "electronic_permittivity": 3.83, "ionic_permittivity": null, "refractive_index": 1.96, "principal_refractive_indices": [1.933, 1.967, 1.971], "birefringence": 0.038, "reflectance_below_the_gap": 0.105, "electronic_polarisability_Å3_per_formula_unit": 17.1, "static_permittivity_tensor": null, "electronic_permittivity_tensor": [[3.88, 0, -0.01], [0, 3.87, 0], [-0.01, 0, 3.74]], "born_charges_e": [{"site": "Zn", "mean": 2.56, "tensor": [[2.26, 0, -0.03], [0, 2.58, 0], [-0.02, 0, 2.85]]}, {"site": "Ta", "mean": 5.11, "tensor": [[6.24, 0, -0.3], [0, 4.84, 0], [-0.29, 0, 4.23]]}, {"site": "O1", "mean": -2.59, "tensor": [[-5.7, 0, 1.4], [0, -0.86, 0], [1.6, 0, -1.22]]}, {"site": "O2", "mean": -2.3, "tensor": [[-2.6, 0, -0.62], [0, -1.37, 0], [-0.56, 0, -2.92]]}, {"site": "O3", "mean": -2.04, "tensor": [[-1.53, 0.16, 0.12], [0.14, -2.81, 1.25], [0.03, 1.16, -1.77]]}], "infrared_active_frequencies_cm-1": [-73, 33, 120, 161, 177, 222, 257, 308, 325, 358, 453, 583, 746, 761, 941], "permittivity_that_each_adds": null, "other_optical_frequencies_cm-1": [-62, 66, 133, 151, 196, 211, 258, 301, 303, 315, 410, 442, 674, 808, 899], "highest_polar_longitudinal_frequency_cm-1": 1003}, "ground_state": {"method": "r²SCAN", "program": "dft", "energy_above_hull_meV_per_atom": 101, "magnetic_order": "none"}, "notes_on_the_results": {"notes": ["The static permittivity is too unsure to count as a result. A vibration at Γ is imaginary, at 73i cm⁻¹, so in r²SCAN the crystal would distort, unless zero-point motion or heat holds it. The ions' response holds only at a minimum. Moving the atoms along the vibration at 73i cm⁻¹ would lower the space group to C2. From the electrons and the real vibrations alone, the static permittivity would be 9.05 along b, and from 8.77 to 272 in the plane of a and c, with a mean of 96.7.", "The lowest optical vibration's kinetic energy is 91% O, and the highest one's 99% O.", "By site, the lowest vibration's kinetic energy is 64% O3 and 22% O1.", "The structure's symmetry forbids piezoelectricity.", "The remaining notes are on the crystal's structure and ground state.", "Another structure of this formula, one built by analogy with a form of Zn₂V₂O₇, in space group C2/c, lies 24 meV per atom below the crystal."]}, "run_times": {"this_property": ["r²SCAN DFPT Γ-point phonons, permittivity and Born charges with their ground state (11 atoms, 75 k-points, further k-points of its own for the field's response): 21 s on 16 vCPUs (AMD EPYC)."]}}